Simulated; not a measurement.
{"formula": "SrZrO3", "space_group": "R-3", "property": "effective masses", "method": {"name": "r²SCAN without spin–orbit coupling or phonons, as the bare bands' conductivity masses, averaged over each edge's carriers at 300 K", "program": "The DFT code and BoltzTraP2 26.3.1", "known_error": "We have no test on bands as narrow as its holes', whose masses depend strongly on the functional, and whose real carriers often hop as small polarons, while in our tests the electrons' masses of 12 semiconductors were 8% off HSE06's."}, "notes": ["A carrier's mass is the harmonic mean over directions.", "The distance to the next band is the least at one k-point, among the states within 0.1 eV of the edge.", "Coordinates of k are in the reciprocal axes of the conventional cell.", "The remaining notes are on the crystal's structure and ground state.", "The gap in r²SCAN is typically 20 to 30% too narrow, by our tests."], "structure": {"cell": {"a": 5.689, "c": 16.04}, "sites": [["Sr", "6c", 0, 0, 0.1344], ["Zr", "6c", 0, 0, 0.3471], ["O", "18f", 0.0162, 0.4049, 0.926]], "relaxed_in": "r²SCAN", "starting_structure": "a calculated one from the Open Quantum Materials Database"}, "values": {"electron_mass_mₑ": 2.0, "electron_masses_by_direction_mₑ": {"in the ab plane": 2.0, "along c": 2.0}, "electron_density_of_states_mass_mₑ": 3.2, "effective_density_of_conduction_states_at_300_K_per_cm3": 1.4e+20, "conduction_bottom_at": "Γ", "distance_to_the_next_conduction_band_eV": 0.08, "hole_mass_mₑ": 3.9, "hole_masses_by_direction_mₑ": {"in the ab plane": 3.9, "along c": 4.1}, "hole_density_of_states_mass_mₑ": 12, "effective_density_of_valence_states_at_300_K_per_cm3": 1e+21, "valence_top_at": "near k = (0.03, 0.4, 0.6)", "distance_to_the_next_valence_band_eV": 0.01}, "ground_state": {"method": "r²SCAN", "program": "dft", "energy_above_hull_meV_per_atom": 69, "magnetic_order": "none"}, "notes_on_the_results": {"notes": ["The remaining notes are on the crystal's structure and ground state.", "The crystal lies 69 meV per atom above another structure of this formula, a measured one (COD 1528398) in space group Pnma."]}, "run_times": {"this_property": ["r²SCAN single point with band energies, 2 runs (10 atoms, 4×4×4 k-mesh): 6 s (bands at 1 k-point) and 12 s (bands at 74 k-points) on 4 vCPUs (AMD EPYC).", "r²SCAN single point with band energies, 4 runs (10 atoms, 4×4×4 k-mesh): from 7 s (bands at 285 k-points) to 9 s (bands at 320 k-points) on 16 vCPUs (AMD EPYC), summing to 33 s.", "BoltzTraP2, band interpolation and Boltzmann transport (10 atoms, 6 bands, 594 irreducible k-points): 9 s on 4 vCPUs (AMD EPYC).", "Together these used 11 vCPU-minutes."]}}